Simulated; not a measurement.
{"formula": "Mg3MnTe4", "space_group": "Pmn2_1", "property": "magnetic ground state among collinear orders", "method": {"name": "r²SCAN+rVV10", "program": "dft", "known_error": "On insulators without a U in our tests, it told rightly whether a magnet has a net moment or is an antiferromagnet in 124 of 135, missed measured ordered moments by 0.4 μB on average, and gave an order to 9 of 22 that really have none."}, "notes": ["The moments are spins alone, and a site's is that within a sphere whose radius is about 0.4 of its atom's shortest bond.", "The values with spin–orbit coupling rest on a further run, with no atom moved and the spins started along c. All the others leave it out.", "Without a U, the gap in r²SCAN+rVV10 of a compound with moments on an open d shell can be several times too narrow.", "With spin–orbit coupling a gap in r²SCAN+rVV10 is usually too narrow, so it needn't be nearer the real one than the gap without."], "caution": "Some of these results are doubtful; see the notes after them.", "structure": {"cell": {"a": 9.067, "b": 7.849, "c": 7.399}, "sites": [["Mg", "2a", 0, 0.1649, 0], ["Mg", "4b", 0.2496, 0.3327, 0.4995], ["Mn", "2a", 0, 0.8326, 0.4995], ["Te", "2a", 0, 0.1611, 0.6224], ["Te", "2a", 0, 0.8319, 0.1297], ["Te", "4b", 0.2468, 0.6687, 0.622]], "relaxed_in": "r²SCAN+rVV10", "starting_structure": "a calculated one from the Alexandria database"}, "values": {"magnetic_order": "antiferromagnetic", "kind_of_order_is_decided_in_this_method": true, "net_moment_μB_per_formula_unit": 0.0, "site_moments_μB": {"Mn": [4.41, -4.41]}, "with_spin_orbit": {"sizes_of_spin_moments_μB": {"Mn": 4.41}}, "without_it_on_the_same_k_points": {"sizes_of_spin_moments_μB": {"Mn": 4.41}}, "list_of_orders": [{"order": "the ground state's order (spins opposed in half of the Mn–Mn pairs at 6.41 Å, none at 7.40 Å and half at 7.84 Å)", "energy_meV_per_magnetic_atom": -1.8}, {"order": "spins opposed in half of the Mn–Mn pairs at 6.41 Å, all at 7.40 Å and half at 7.84 Å", "energy_meV_per_magnetic_atom": -1.0}, {"order": "spins opposed in none of the Mn–Mn pairs at 6.41 Å, none at 7.40 Å and all at 7.84 Å", "energy_meV_per_magnetic_atom": -0.7}, {"order": "spins opposed in all of the Mn–Mn pairs at 6.41 Å, none at 7.40 Å and all at 7.84 Å", "energy_meV_per_magnetic_atom": -0.7}, {"order": "parallel spins", "energy_meV_per_magnetic_atom": 0}]}, "ground_state": {"method": "r²SCAN+rVV10", "program": "dft", "energy_above_hull_meV_per_atom": 11}, "notes_on_the_results": {"notes": ["By their coarse meshes of k-points, the list's energies can be several meV off.", "Spins are opposed in half of the Mn–Mn pairs at 6.41 Å and in none at 7.40 Å. The spins form alternating (112) layers, 3.1 Å apart.", "This is the lowest state found from six collinear starts. The list's distances and energies, per Mn, are from rougher runs with fewer k-points, on the structure relaxed from parallel spins. With the full k-points, and relaxed only where that promised a gain, this state lies 1.5 meV per Mn below parallel spins. The list leaves out further states, from −0.6 up.", "The ground state's band edges weren't searched for again with spin–orbit coupling, so its gap with that may be too wide."]}}